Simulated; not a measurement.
{"series": "A molecule breaks one of a surface atom's bonds (the proton's relay: H₂O; the surface: β-Si₃N₄(0001) with 6.0 OH and 6.0 NH per nm²; the site: 1; the bond: to *N (a back bond); the atom's end groups: (OH); the atom's bonds to the solid: 3)", "what_changes": "the etchant", "about": "These values are gathered from the members' own records, and the series may have further members that aren't given here. A pair of members is compared in the methods that have both. The methods disagree on it if two put it in opposite orders, each by more than any stated margin, and it's otherwise too close to tell if one is within that margin. Signs are counted likewise. A percentage is null where the mean size is within the margin. Agreement between methods doesn't show that they're right.", "quantities": [{"quantity": "the adsorption energy, in eV", "methods_and_checks": ["Plane-wave PAW DFT on slabs in VASP 6.6.1, with no zero-point terms. A learned potential proposed the structures, r²SCAN+rVV10 converged them, and any other method is a single point on those. Where 17 saddles from the same search were set against experiments, mostly for small molecules on silicon and metals, r²SCAN+rVV10's energy from the gas was off by 0.38 eV on average (70% of their mean size), and too low in 16. Against seven measured activation energies of eliminations from silanes, halodisilanes and germanes in the gas, r²SCAN+rVV10 with zero-point terms was off by 0.18 eV on average (8%), and missed our mark on the changes between like reactions (0.28 eV off, or about 100% of their mean size). On those molecules ωB97M-V (7%) and CCSD(T) (5%) met our marks. The highest step of one atom's removal didn't predict the measured activation energies of eight whole etches of Si and SiO₂, and missed our mark. Three of those, all by halogens or their atoms, had a stage for which no path to a stable product was found, and the other five were off by 0.8 eV on average (about 80%). These checks, and any counts of repeated searches, are from calculations in our DFT code, another code. The quickest 26 of 28 steps that were searched afresh in both codes had the same sort of outcome, though in one a search found only a part of the path. Their r²SCAN+rVV10 barriers and other energies differed by a mean 0.018 eV (under 2%), and by at most 0.05 eV but for two reaction energies (0.13 and 0.28 eV), whose searches probably found different products. The other 2 weren't compared. RPBE has no dispersion term, so can put a state that dispersion binds, as it does a large adsorbed molecule, far too high. The methods' agreement is therefore also counted without it. A value “on a cluster” is a hybrid's on the slab, corrected to the named method on a cluster that is cut from it, and so isn't independent of that hybrid's."], "members": [{"member": "HF", "note": "Its own record lists a doubt. Its path starts with one bond already parted, for which no saddle was located.", "r²SCAN+rVV10": -1.31, "CCSD(T) on a cluster": -1.05, "HSE06-D3(BJ)": -1.17, "rev-vdW-DF2": -1.18, "RPBE": -0.59, "ωB97M-V on a cluster": -1.14}, {"member": "H₂O", "note": "Its own record lists a doubt.", "r²SCAN+rVV10": -1.26, "CCSD(T) on a cluster": -1.07, "HSE06-D3(BJ)": -1.14, "rev-vdW-DF2": -1.14, "RPBE": -0.48, "ωB97M-V on a cluster": -1.13}], "agreement": {"margin": 0.03, "all methods but CCSD(T) on a cluster and RPBE and ωB97M-V on a cluster": {"on_each_member's_sign": {"agree": 2, "disagree": 0}, "on_each_pair's_order": {"agree": 0, "disagree": 0, "too_close_to_tell": 1}}, "all methods": {"on_each_member's_sign": {"agree": 2, "disagree": 0}, "on_each_pair's_order": {"agree": 0, "disagree": 0, "too_close_to_tell": 1}}, "HSE06-D3(BJ) against r²SCAN+rVV10": {"on_each_member's_sign": {"agree": 2, "disagree": 0}, "on_each_pair's_order": {"agree": 0, "disagree": 0, "too_close_to_tell": 1}, "mean_difference": 0.13, "mean_absolute_difference_as_percent_of_the_mean_size": 10.1, "mean_absolute_difference_in_changes_between_members_as_percent_of_their_mean_size": 40.0}, "rev-vdW-DF2 against r²SCAN+rVV10": {"on_each_member's_sign": {"agree": 2, "disagree": 0}, "on_each_pair's_order": {"agree": 1, "disagree": 0}, "mean_difference": 0.125, "mean_absolute_difference_as_percent_of_the_mean_size": 9.7, "mean_absolute_difference_in_changes_between_members_as_percent_of_their_mean_size": 20.0}, "CCSD(T) on a cluster against r²SCAN+rVV10": {"on_each_member's_sign": {"agree": 2, "disagree": 0}, "on_each_pair's_order": {"agree": 0, "disagree": 0, "too_close_to_tell": 1}, "mean_difference": 0.225, "mean_absolute_difference_as_percent_of_the_mean_size": 17.5, "mean_absolute_difference_in_changes_between_members_as_percent_of_their_mean_size": 140.0}, "RPBE against r²SCAN+rVV10": {"on_each_member's_sign": {"agree": 2, "disagree": 0}, "on_each_pair's_order": {"agree": 1, "disagree": 0}, "mean_difference": 0.75, "mean_absolute_difference_as_percent_of_the_mean_size": 58.4, "mean_absolute_difference_in_changes_between_members_as_percent_of_their_mean_size": 120.0}, "ωB97M-V on a cluster against r²SCAN+rVV10": {"on_each_member's_sign": {"agree": 2, "disagree": 0}, "on_each_pair's_order": {"agree": 0, "disagree": 0, "too_close_to_tell": 1}, "mean_difference": 0.15, "mean_absolute_difference_as_percent_of_the_mean_size": 11.7, "mean_absolute_difference_in_changes_between_members_as_percent_of_their_mean_size": 80.0}}}, {"quantity": "the reaction energy, in eV", "methods_and_checks": ["Plane-wave PAW DFT on slabs in VASP 6.6.1, with no zero-point terms. A learned potential proposed the structures, r²SCAN+rVV10 converged them, and any other method is a single point on those. Where 17 saddles from the same search were set against experiments, mostly for small molecules on silicon and metals, r²SCAN+rVV10's energy from the gas was off by 0.38 eV on average (70% of their mean size), and too low in 16. Against seven measured activation energies of eliminations from silanes, halodisilanes and germanes in the gas, r²SCAN+rVV10 with zero-point terms was off by 0.18 eV on average (8%), and missed our mark on the changes between like reactions (0.28 eV off, or about 100% of their mean size). On those molecules ωB97M-V (7%) and CCSD(T) (5%) met our marks. The highest step of one atom's removal didn't predict the measured activation energies of eight whole etches of Si and SiO₂, and missed our mark. Three of those, all by halogens or their atoms, had a stage for which no path to a stable product was found, and the other five were off by 0.8 eV on average (about 80%). These checks, and any counts of repeated searches, are from calculations in our DFT code, another code. The quickest 26 of 28 steps that were searched afresh in both codes had the same sort of outcome, though in one a search found only a part of the path. Their r²SCAN+rVV10 barriers and other energies differed by a mean 0.018 eV (under 2%), and by at most 0.05 eV but for two reaction energies (0.13 and 0.28 eV), whose searches probably found different products. The other 2 weren't compared. RPBE has no dispersion term, so can put a state that dispersion binds, as it does a large adsorbed molecule, far too high. The methods' agreement is therefore also counted without it. A value “on a cluster” is a hybrid's on the slab, corrected to the named method on a cluster that is cut from it, and so isn't independent of that hybrid's."], "members": [{"member": "HF", "note": "Its own record lists a doubt. It's to the lowest product found, which is at another bond or site than the path. The path's own is -0.15 eV in r²SCAN+rVV10.", "r²SCAN+rVV10": -0.35, "HSE06-D3(BJ)": -0.16, "rev-vdW-DF2": -0.2, "RPBE": 0.01}, {"member": "H₂O", "note": "Its own record lists a doubt. It's to the lowest product found, which is at another bond or site than the path. The path's own is +0.49 eV in r²SCAN+rVV10.", "r²SCAN+rVV10": -0.04, "HSE06-D3(BJ)": 0.11, "rev-vdW-DF2": 0.07, "RPBE": 0.43}], "agreement": {"margin": 0.03, "all methods but RPBE": {"on_each_member's_sign": {"agree": 1, "disagree": 1}, "on_each_pair's_order": {"agree": 1, "disagree": 0}}, "all methods": {"on_each_member's_sign": {"agree": 0, "disagree": 1, "too_close_to_tell": 1}, "on_each_pair's_order": {"agree": 1, "disagree": 0}}, "HSE06-D3(BJ) against r²SCAN+rVV10": {"on_each_member's_sign": {"agree": 1, "disagree": 1}, "on_each_pair's_order": {"agree": 1, "disagree": 0}, "mean_difference": 0.17, "mean_absolute_difference_as_percent_of_the_mean_size": 87.2, "mean_absolute_difference_in_changes_between_members_as_percent_of_their_mean_size": 12.9}, "rev-vdW-DF2 against r²SCAN+rVV10": {"on_each_member's_sign": {"agree": 1, "disagree": 1}, "on_each_pair's_order": {"agree": 1, "disagree": 0}, "mean_difference": 0.13, "mean_absolute_difference_as_percent_of_the_mean_size": 66.7, "mean_absolute_difference_in_changes_between_members_as_percent_of_their_mean_size": 12.9}, "RPBE against r²SCAN+rVV10": {"on_each_member's_sign": {"agree": 0, "disagree": 1, "too_close_to_tell": 1}, "on_each_pair's_order": {"agree": 1, "disagree": 0}, "mean_difference": 0.415, "mean_absolute_difference_as_percent_of_the_mean_size": 212.8, "mean_absolute_difference_in_changes_between_members_as_percent_of_their_mean_size": 35.5}}}]}